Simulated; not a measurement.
{"formula": "CaB4O7", "space_group": "Pmn2_1", "property": "surface energy and band edges", "of": {"face": "(0 1 0)", "termination": "2 O, with CaB2 at 0.21 Å beneath it as cut"}, "method": {"name": "r²SCAN on a slab, with HSE06 for the band edges that are marked so", "program": "dft", "known_error": "In our tests on ten faces, ionisation energies were on average 0.4 eV off in HSE06 and 0.8 in r²SCAN, and up to 1.1 and 1.7 too low (MgO), and seven faces' affinities 0.3 and 0.4 eV off on average, and up to 0.9 and 1.2; the surface energy is untested."}, "notes": ["The band edges are the crystal's own, and leave out the face's states in the gap.", "The slab is bare and stoichiometric. A learned potential (PET-OMat) chose its cut and starting positions, from which r²SCAN relaxed it, with its middle held. A reconstruction may have been missed.", "The remaining notes are on the crystal's structure and ground state.", "A real form can lie above another if it is made at high pressure or temperature. DFT can also misrank two forms, as r²SCAN puts rutile above anatase, and hcp Co above bcc.", "The gap in r²SCAN is typically 20 to 30% too narrow, by our tests."], "caution": "Some of these results are doubtful; see the notes after them.", "structure": {"cell": {"a": 10.583, "b": 4.367, "c": 4.192}, "sites": [["Ca", "2a", 0, 0.1955, 0], ["B", "4b", 0.1206, 0.6731, 0.4933], ["B", "4b", 0.2493, 0.8218, 0.0164], ["O", "2a", 0, 0.7831, 0.6033], ["O", "4b", 0.1336, 0.7229, 0.1529], ["O", "4b", 0.1378, 0.3522, 0.5704], ["O", "4b", 0.2251, 0.8629, 0.6571]], "relaxed_in": "r²SCAN", "starting_structure": "a calculated one from the Materials Project", "slab": {"atoms": 120, "thickness_A": 21.8, "surface_cell": {"a": 4.19, "b": 10.58, "gamma": 90.0}}}, "values": {"surface_energy_J_per_m2": 0.93, "ionisation_energy_eV": 7.38, "electron_affinity_eV": 0.27, "ionisation_energy_hse06_eV": 8.24, "electron_affinity_hse06_eV": -0.35, "gap_at_face_eV": 5.18, "filled_surface_states_above_valence_top_eV": 0.75, "empty_surface_states_below_conduction_bottom_eV": 1.19, "tensile_surface_stress_averaged_over_directions_N_per_m": -0.4, "outer_atoms_move_out_from_slab_middle_A": {"O": -0.06}}, "ground_state": {"method": "r²SCAN", "program": "dft", "energy_above_hull_meV_per_atom": 6, "magnetic_order": "none"}, "notes_on_the_results": {"notes": ["The lowest of the face's empty states lies only 1.46 eV under the vacuum level, and so may reach well outside the face.", "The face's states suggest that broken B–O bonds are left dangling, and a face that rebonds can have a far lower energy and other band edges.", "The gap is wider than any in our tests, so the band edges may be off by more than in those.", "The surface stress isn't converged with thickness: a thinner slab gives -0.1 N/m.", "The cut breaks 13.5 Ca–O (2.45 to 2.58 Å) and 9.0 B–O (1.52 Å) bonds per nm², besides 13.5 Ca–O (3.10 to 3.14 Å) contacts, for the two new faces together.", "The remaining notes are on the crystal's structure and ground state.", "The crystal lies 6 meV per atom above another structure of this formula, one from the Materials Project in space group P2_1/c."]}, "run_times": {"this_property": ["The learned potential PET-OMat, first guess at the structure, which DFT may not use (24 atoms): 9 s on 4 vCPUs (AMD EPYC).", "The learned potential PET-OMat, screening and relaxations of candidate slabs, 4 runs: from 2.0 min (at most 128 atoms, 1 face) to 16 min (at most 128 atoms, 13 faces) on 16 vCPUs (AMD EPYC), summing to 29 min.", "r²SCAN relaxation in a fixed cell, 8 runs (cell with vacuum): from 11 s (24 atoms, 16 k-points, 5 steps) to 54 s (120 atoms, 8 k-points, 7 steps) on 16 vCPUs (AMD EPYC), summing to 4.2 min.", "r²SCAN single point, 9 runs (cell with vacuum): from 16 s (72 atoms, 10 k-points) to 35 s (96 atoms, 15 k-points) on 16 vCPUs (AMD EPYC), summing to 3.5 min.", "r²SCAN single point, 8 runs: from 11 s (24 atoms, 60 k-points) to 35 s (72 atoms, 6 k-points, cell with vacuum) on 4 vCPUs (AMD EPYC), summing to 2.5 min.", "r²SCAN single point with band energies, 4 runs (cell with vacuum): from 43 s (48 atoms, 25 k-points, bands at 56 k-points) to 1.9 min (96 atoms, 15 k-points, bands at 35 k-points) on 16 vCPUs (AMD EPYC), summing to 5.9 min.", "r²SCAN single point with band energies, 2 runs (24 atoms, 36 k-points, bands at 1 k-point): 11 to 16 s each on 4 vCPUs (AMD EPYC).", "HSE06 single point with band energies (24 atoms, 36 k-points, bands at 2 k-points): 24 s on 16 vCPUs (AMD EPYC).", "HSE06 single point, 4 runs (cell with vacuum): from 17 s (24 atoms, 9 k-points) to 68 s (72 atoms, 6 k-points) on 16 vCPUs (AMD EPYC), summing to 3.2 min.", "Together these used 12 vCPU-hours.", "These runs were for 4 cuts of its faces together."]}}